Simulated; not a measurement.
{"formula": "Rb3Pm2AcSe6", "space_group": "C2/m", "property": "relaxed structure and formation energy", "method": {"name": "r²SCAN+rVV10", "program": "our DFT code", "known_error": "On compounds with a large volume per atom in our tests, it missed measured formation enthalpies by 0.06 eV per atom and volumes by 1.7% on average."}, "notes": ["A learned potential took the relaxation's first steps, and DFT finished it. No distortion of lower symmetry was looked for, except any that an order of spins or orbitals brings, so the crystal may be unstable against one.", "The values with spin–orbit coupling rest on a further run, with no atom moved. All the others leave it out.", "The hull is built from a list of measured and predicted phases of these elements, in the same method. Most of those were relaxed by a learned potential and then loosely by DFT, which in a few left the potential's cell as it was.", "The density takes Pm's mass number as 145.", "A label such as Rb1 counts that element's sites, in the structure's order.", "The formation energy is relative to bcc Rb, double hcp Pm, fcc Ac and trigonal Se.", "Our list of phases has no other structure of this formula, so none was compared.", "Pm is calculated as trivalent, with its 4f electrons held in the core, so their moment and levels are left out. Its PAW file is pslibrary's, regenerated with an added f projector that was set by agreement with VASP.", "Holding 4f in the core leaves false steps in formation energy from one lanthanide to the next. The energy above the hull mostly cancels these steps. A frozen 4f shell overstates the lanthanides' contraction. In our r²SCAN tests against measured cells, insulators' volumes were typically 2% too large with Pr or Nd and 1 to 2% too small with Dy to Tm, against 0.5% too large with Y, La or Lu.", "Promethium and actinium have no stable isotopes, so this crystal is radioactive.", "The gap in r²SCAN+rVV10 is usually too narrow, but the 4f levels that are left out, above all Pr's and Tb's, can really lie inside a wide gap, and make the real one narrower still.", "With spin–orbit coupling a gap in r²SCAN+rVV10 is usually too narrow, so it needn't be nearer the real one than the gap without.", "Its values with spin–orbit coupling are our DFT code's without it, plus the changes that VASP finds in r²SCAN, since our DFT code can't add it with our PAW files that hold 4f electrons in the core."], "values": {"formation_energy_eV_per_atom": -2.044, "energy_above_hull_meV_per_atom": 6, "band_gap_eV": 2.4, "gap_is_direct": false, "least_direct_gap_eV": 2.69, "density_g_per_cm3": 5.21, "volume_Å3_per_atom": 33.13, "magnetic_order_without_4f_moments": "none", "formation_energy_with_spin_orbit_eV_per_atom": -2.036, "band_gap_with_spin_orbit_eV": 2.24, "least_direct_gap_with_spin_orbit_eV": 2.62, "dimensions_of_bonding": 3, "is_polar": false, "nearest_neighbours_Å": {"Pm–Se": 2.97, "Ac–Se": 3.1, "Rb–Se": 3.38}, "neighbours": {"Rb1": "6 Se (2 at 3.38 and 4 at 3.48 Å) [RbSe₆ octahedron, angles 78 to 102°]", "Rb2": "6 Se (2 at 3.39, 2 at 3.47 and 2 at 3.49 Å) [RbSe₆ octahedron, angles 78 to 103°]", "Pm": "6 Se at 2.97 Å [PmSe₆ octahedron, angles 84 to 93°]", "Ac": "6 Se at 3.10 Å [AcSe₆ octahedron, angles 85 to 95°]", "Se1": "2 Pm at 2.97 Å, 1 Ac at 3.10 Å and 3 Rb (1 at 3.38 and 2 at 3.47 Å)", "Se2": "2 Pm at 2.97 Å, 1 Ac at 3.10 Å and 3 Rb (1 at 3.39, 1 at 3.48 and 1 at 3.49 Å)"}, "lowest_mixture_of_other_formulas": [{"formula": "RbPmSe2", "space_group": "R-3m", "share_of_atoms": 0.667, "formation_energy_eV_per_atom": -2.03, "structure_is_by_analogy": true}, {"formula": "RbAcSe2", "space_group": "R-3m", "share_of_atoms": 0.333, "formation_energy_eV_per_atom": -2.092, "structure_is_by_analogy": true}], "energy_above_that_mixture_meV_per_atom": 6}, "structure": {"cell": {"a": 7.618, "b": 13.195, "c": 8.308, "beta": 107.82}, "sites": [["Rb", "2a", 0, 0, 0], ["Rb", "4g", 0, 0.3355, 0], ["Pm", "4h", 0, 0.1669, 0.5], ["Ac", "2d", 0, 0.5, 0.5], ["Se", "4i", 0.2218, 0, 0.7045], ["Se", "8j", 0.2417, 0.3268, 0.7052]], "relaxed_in": "r²SCAN+rVV10", "before_relaxation": {"source": "a calculated one from the Alexandria database", "space_group": "C2/m", "cell": {"a": 7.685, "b": 13.31, "c": 8.437, "beta": 107.7}, "sites": [["Rb", "2a", 0, 0, 0], ["Rb", "4g", 0, 0.3347, 0], ["Pm", "4h", 0, 0.1668, 0.5], ["Ac", "2d", 0, 0.5, 0.5], ["Se", "4i", 0.2215, 0, 0.7019], ["Se", "8j", 0.2404, 0.3271, 0.7021]]}}, "notes_on_the_results": {"notes": ["Through its 6 Se, Pm shares edges with 3 Pm and 3 Ac. Through its 6 Se, Ac shares edges with 6 Pm. That count leaves out Rb.", "No moments survive from a start with parallel spins.", "The band gap is indirect, from Γ to the zone-boundary point k = (0, 1, 0). The least direct gap lies at the zone-boundary point k = (0, 1, 0). Here k is in the reciprocal axes of the conventional cell.", "In VASP's r²SCAN, the gap with spin–orbit coupling is 2.30 eV, against 2.46 eV without it. Its band edges weren't searched for again with spin–orbit coupling, so its gap with that may be too wide."]}, "run_times": {"relaxation_and_ground_state": ["The learned potential PET-OMat, first guess at the structure, which DFT may not use (12 atoms): 8 s on 4 vCPUs (AMD EPYC).", "Our DFT code, r²SCAN+rVV10 single point (12 atoms, 3×3×3 k-mesh, spin-polarised): 70 s on 4 vCPUs (Intel Xeon).", "Our DFT code, r²SCAN+rVV10 single point (12 atoms, 100 k-points): 19 s on 16 vCPUs (Intel Xeon).", "Our DFT code, r²SCAN+rVV10 relaxation (12 atoms, 3×3×3 k-mesh, 6 steps): 48 s on 16 vCPUs (Intel Xeon).", "Our DFT code, r²SCAN+rVV10 single point with band energies, 3 runs (12 atoms, 3×3×3 k-mesh): from 20 s (bands at 36 k-points) to 41 s (bands at 77 k-points) on 16 vCPUs (Intel Xeon), summing to 85 s."]}}